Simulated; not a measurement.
{"formula": "SrHgPaCl6", "space_group": "P-31c", "property": "Bader charges", "method": {"name": "r²SCAN+rVV10, with Bader's analysis of the density", "program": "our DFT code", "known_error": "In our tests on over 100 crystals, our DFT code's and VASP's mean charges of an element differed by 0.01 e in the median, and by about 0.3 e at most, in perchlorates, where our DFT code's match a calculation with all the electrons."}, "notes": ["A Bader charge is not an oxidation state: in a salt it's usually smaller, and in an alloy it also counts how the atoms share the space.", "Our own script averages the atoms' charges, and gives any maximum of the density on a bond between two like atoms of a non-metal or metalloid to those atoms.", "The values leave out spin–orbit coupling.", "The remaining notes are on the crystal's structure and ground state.", "Few compounds of Pa have been made, so a missing competing phase is likelier than usual.", "A partly filled 5f shell has several states in r²SCAN, and a calculation can end in one that is up to 0.1 eV per atom above the lowest, with another gap and another ranking of the magnetic orders.", "r²SCAN puts the filled 5f levels of protactinium too high and the empty ones too low, so the real gap may be much wider than r²SCAN's, as it was by 1.5 to 2 eV in our tests of three dioxides.", "With spin–orbit coupling a gap in r²SCAN+rVV10 is usually too narrow, so it needn't be nearer the real one than the gap without.", "r²SCAN+rVV10 can choose the wrong magnetic order, or give one to a crystal that really has none."], "caution": "The crystal's structure or ground state is in some doubt; see the notes after the results.", "values": {"mean_charges_e": {"Sr": 1.64, "Hg": 0.03, "Pa": 2.49, "Cl": -0.7}, "mean_basin_volumes_Å3": {"Sr": 19.6, "Hg": 45.1, "Pa": 19.9, "Cl": 36.2}}, "structure": {"cell": {"a": 7.498, "c": 13.298}, "sites": [["Sr", "2c", "1/3", "2/3", 0.25], ["Hg", "2b", 0, 0, 0], ["Pa", "2d", "2/3", "1/3", 0.25], ["Cl", "12i", 0.0243, 0.4047, 0.6337]], "relaxed_in": "r²SCAN+rVV10", "starting_structure": "a calculated one from the Alexandria database"}, "ground_state": {"method": "r²SCAN+rVV10", "program": "our DFT code", "energy_above_hull_meV_per_atom": 136, "magnetic_order": "ferromagnetic", "kind_of_order_is_decided_in_this_method": false}, "notes_on_the_results": {"notes": ["The basins leave out 7% of the cell, where the density is under 0.001 electrons per bohr³.", "The remaining notes are on the crystal's structure and ground state.", "The crystal's relaxation moved far from the starting structure.", "The crystal's strongest bonds, judged by their lengths, formed layers before its relaxation, and now form a three-dimensional network.", "The ground state's moments on protactinium are the spins alone, without the orbital moments that spin–orbit coupling brings. The real moments on protactinium, and their order, may be quite different, or they may vanish.", "The magnetic order is undecided, since the lowest states are too close to rank with confidence. The spins lie 7.5 Å or more apart and hardly couple, so they would be paramagnetic at all but the lowest temperatures."]}, "run_times": {"this_property": ["Our DFT code, r²SCAN+rVV10 single point with Bader charges (18 atoms, 75 k-points, spin-polarised): 50 s on 16 vCPUs (Intel Xeon)."]}}